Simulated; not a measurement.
{"formula": "NiPd5Al2", "space_group": "Pbam", "property": "Bader charges", "method": {"name": "r²SCAN, with Bader's analysis of the density", "program": "our DFT code", "known_error": "In our tests on over 100 crystals, our DFT code's and VASP's mean charges of an element differed by 0.01 e in the median, and by about 0.3 e at most, in perchlorates, where our DFT code's match a calculation with all the electrons."}, "notes": ["Sites are numbered by element in the order of the structure's list, and are given only where an element's atoms differ by 0.05 e or more.", "A Bader charge is not an oxidation state: in a salt it's usually smaller, and in an alloy it also counts how the atoms share the space.", "Our own script averages the atoms' charges, and gives any maximum of the density on a bond between two like atoms of a non-metal or metalloid to those atoms.", "Electrons between the atoms, as in an electride, count as an atom's unless the density has a maximum there.", "The remaining notes are on the crystal's structure and ground state.", "r²SCAN can give a metal moments that are too large, or that the real one lacks, and can choose the wrong order."], "values": {"mean_charges_e": {"Ni": 0.19, "Pd": -0.77, "Al": 1.84}, "charges_of_unlike_sites_e": {"Pd1": -0.82, "Pd2": -0.74, "Pd3": -0.78}, "mean_basin_volumes_Å3": {"Ni": 11.2, "Pd": 17.5, "Al": 6.6}}, "structure": {"cell": {"a": 5.353, "b": 10.584, "c": 3.952}, "sites": [["Ni", "2a", 0, 0, 0], ["Pd", "2c", 0, 0.5, 0], ["Pd", "4g", 0.0717, 0.2369, 0], ["Pd", "4h", 0.2063, 0.8863, 0.5], ["Al", "4h", 0.2007, 0.6306, 0.5]], "relaxed_in": "r²SCAN", "starting_structure": "a calculated one from the Alexandria database"}, "ground_state": {"method": "r²SCAN", "program": "our DFT code", "energy_above_hull_meV_per_atom": 55, "magnetic_order": "ferromagnetic"}, "run_times": {"this_property": ["Our DFT code, r²SCAN single point with Bader charges (16 atoms, 440 k-points, spin-polarised): 6.2 min on 32 vCPUs (Intel Xeon)."]}}